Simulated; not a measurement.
{"formula": "CuAs2O4", "space_group": "P4_2/mbc", "property": "the elastic constants, and the bulk, shear and Young's moduli", "method": {"name": "small strains, starting from the crystal as relaxed in BEEF-vdW", "program": "VASP 6.6.1", "run_in": "BEEF-vdW", "as_run": ["VASP strained the relaxed crystal, in BEEF-vdW."], "by_quantity": ["bulk modulus: BEEF-vdW, Hill's mean"], "in_general": "The cell is strained slightly along each independent direction, its atoms are relaxed, and the elastic constants are read from the stresses, in the ground state's own method and magnetic order. The moduli are Hill's means for a dense polycrystal at 0 K. They say how a perfect crystal gives at first, and nothing of when it yields or breaks. Our DFT code, VASP or ABINIT gives the forces and stresses, and our own scripts fit the constants to them. Outside our DFT code they also relax the atoms, and they correct VASP's stress for its cutoff.", "caveats": ["The moduli of chains, molecules or separate atoms can depend strongly on how dispersion forces are treated. In our tests on seven such crystals, rVV10 multiplied r²SCAN's bulk modulus by 1.0 to 2.1, most in a noble gas and least in those with hydrogen bonds."]}, "notes": ["VASP strained the relaxed crystal, in BEEF-vdW.", "The moduli of chains, molecules or separate atoms can depend strongly on how dispersion forces are treated. In our tests on seven such crystals, rVV10 multiplied r²SCAN's bulk modulus by 1.0 to 2.1, most in a noble gas and least in those with hydrogen bonds."], "caution": "Some of these results are doubtful; see the notes after them.", "structure": {"cell": {"a": 9.166, "c": 5.688}, "sites": [["Cu", "4d", 0, 0.5, 0.25], ["As", "8h", 0.1543, 0.214, 0], ["O", "8g", 0.2165, 0.7165, 0.25], ["O", "8h", 0.1125, 0.4058, 0]], "relaxed_in": "BEEF-vdW", "starting_structure": "a measured one from the Crystallography Open Database"}, "values": {"bulk_modulus_in_GPa": 16, "shear_modulus_in_GPa": 12, "Young's_modulus_in_GPa": 28}, "notes_on_the_results": {"notes": ["Elastic constants in GPa (atoms relaxed under strains of about 1%, x along a and y in the plane of a and b): C₁₁ = 15.1, C₁₂ = 7.3, C₁₃ = 7.4, C₃₃ = 122, C₄₄ = 9.9, C₆₆ = 10.5.", "A polycrystal, by Hill's mean: bulk modulus 16.5 GPa, shear modulus 11.5 GPa, Young's modulus 28.1 GPa, Poisson's ratio 0.22. The crystal is so anisotropic that the mean is only a rough guide, since Reuss's and Voigt's bounds put the bulk modulus between 11.1 and 21.9 GPa and the shear modulus between 8.3 and 14.8 GPa."]}, "run_times": {"this_calculation": ["The learned potential PET-OMat, finite-difference Hessian to precondition DFT's relaxation, 7 runs (28 atoms): 9 to 17 s each on 4 vCPUs (AMD EPYC), summing to 91 s.", "VASP, BEEF-vdW relaxation in a fixed cell for the elastic constants, 9 runs (28 atoms, 128 k-points, spin-polarised): from 13 min (1 step) to 2.2 h (8 steps) on 32 vCPUs, summing to 11 h.", "VASP, BEEF-vdW single point for the elastic constants (28 atoms, 128 k-points, spin-polarised): 11 min on 32 vCPUs (AMD EPYC).", "Together these used 342 vCPU-hours."]}}